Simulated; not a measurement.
{"formula": "KNaGe2Cl6", "space_group": "C2/c", "property": "relaxed structure and formation energy", "method": {"name": "r²SCAN+rVV10", "program": "dft"}, "notes": ["The hull is built from a list of measured and predicted phases of these elements, in the same method. Most of those were relaxed by a learned potential and then loosely by DFT, which in a few left the potential's cell as it was.", "A label such as Cl1 counts that element's sites, in the structure's order.", "The formation energy is relative to bcc K, bcc Na, diamond Ge and Cl₂ molecules.", "Our list of phases has no other structure of this formula, so none was compared.", "The gap of a halide in r²SCAN+rVV10 is typically 25 to 35% too narrow, by our tests."], "caution": "Some of these results are doubtful; see the notes after them.", "structure": {"cell": {"a": 10.464, "b": 13.181, "c": 9.632, "beta": 119.25}, "sites": [["K", "4e", 0, 0.007, 0.25], ["Na", "4e", 0, 0.713, 0.25], ["Ge", "8f", 0.1933, 0.3023, 0.2883], ["Cl", "8f", 0.0643, 0.1455, 0.5374], ["Cl", "8f", 0.2145, 0.3599, 0.0728], ["Cl", "8f", 0.2779, 0.1363, 0.299]], "relaxed_in": "r²SCAN+rVV10", "before_relaxation": {"source": "a calculated one from the Alexandria database", "space_group": "C2/c", "cell": {"a": 10.644, "b": 15.011, "c": 9.484, "beta": 115.55}, "sites": [["K", "4e", 0, 0.0534, 0.25], ["Na", "4e", 0, 0.7363, 0.25], ["Ge", "8f", 0.1808, 0.3415, 0.2799], ["Cl", "8f", 0.0796, 0.1139, 0.6002], ["Cl", "8f", 0.158, 0.3681, 0.0281], ["Cl", "8f", 0.2451, 0.1901, 0.2965]]}}, "values": {"formation_energy_eV_per_atom": -1.45, "energy_above_hull_meV_per_atom": 40, "cohesive_energy_eV_per_atom": 3.26, "band_gap_eV": 3.93, "gap_is_direct": true, "least_direct_gap_eV": 3.93, "density_g_per_cm3": 2.41, "volume_Å3_per_atom": 28.98, "magnetic_order": "none", "dimensions_of_bonding": 3, "is_polar": false, "nearest_neighbours_Å": {"Ge–Cl": 2.32, "Na–Cl": 2.78, "K–Cl": 3.1}, "neighbours": {"K": "8 Cl at 3.10 to 3.26 Å", "Na": "8 Cl at 2.78 to 3.26 Å", "Ge": "3 Cl (1 at 2.32, 1 at 2.34 and 1 at 2.36 Å) [GeCl₃ trigonal pyramid]", "Cl1": "1 Ge at 2.36 Å, 1 Na at 3.08 Å and 2 K at 3.10 and 3.17 Å", "Cl2": "1 Ge at 2.32 Å, 2 Na at 2.97 and 3.26 Å and 1 K at 3.26 Å", "Cl3": "1 Ge at 2.34 Å, 1 Na at 2.78 Å and 1 K at 3.20 Å"}, "shortest_distances_of_other_pairs_Å": {"Na–Ge": 3.6, "Ge–Ge": 3.74, "K–Na": 3.88}, "lowest_mixture_of_other_formulas": [{"formula": "KGeCl3", "space_group": "P2_1/m", "share_of_atoms": 0.5, "formation_energy_eV_per_atom": -1.544, "structure_is_by_analogy": true}, {"formula": "GeCl4", "space_group": "P2_1/c", "share_of_atoms": 0.25, "formation_energy_eV_per_atom": -1.155, "structure_is_from": "the Materials Project"}, {"formula": "NaCl", "space_group": "Fm-3m", "share_of_atoms": 0.2, "formation_energy_eV_per_atom": -2.147, "structure_is_from": "the Materials Project"}, {"formula": "Ge", "share_of_atoms": 0.05}], "energy_above_that_mixture_meV_per_atom": 40}, "notes_on_the_results": {"notes": ["DFT reaches this structure both by itself and after a learned potential has taken the relaxation's first steps. No distortion of lower symmetry was looked for, except any that an order of spins or orbitals brings, so the crystal may be unstable against one.", "The crystal's relaxation moved far from the starting structure.", "Through its 8 Cl, Na shares faces with 2 Ge, edges with 2 Na, and corners with 2 Ge. Through its 3 Cl, Ge shares a face with 1 Na, and a corner with 1 Na. That count leaves out K.", "No moments survive from a start with parallel spins.", "The band gap is direct, at the zone-boundary point k = (0, 1, 0). The conduction bands are as low at a point near k = (0.11, 1, −0.18), to within 0.01 eV. Here k is in the reciprocal axes of the conventional cell."], "on_the_method": {"known_error": "On compounds with a large volume per atom in our tests, it missed measured formation enthalpies by 0.06 eV per atom and volumes by 1.7% on average. Its competing phases and elements may have used any of our builds. Put on one zero, their energies agreed within 0.13 meV per atom in nine of ten, but about one magnetic run in fifty ended in another state."}}, "run_times": {"relaxation_and_ground_state": ["The learned potential PET-MAD, first guess at the structure, which DFT may not use (20 atoms): 18 s on 4 vCPUs (AMD EPYC).", "r²SCAN+rVV10 single point, 3 runs (20 atoms): from 15 s (16 k-points, spin-polarised) to 21 s (80 k-points) on 16 vCPUs (Intel Xeon), summing to 52 s.", "r²SCAN+rVV10 relaxation, 3 runs (20 atoms): from 9 s (18 k-points, 2 steps) to 18 s (12 k-points, 8 steps) on 16 vCPUs (Intel Xeon), summing to 44 s.", "r²SCAN+rVV10 single point with band energies, 2 runs (20 atoms, 3×3×3 k-mesh): 12 s (bands at 26 k-points) and 28 s (bands at 59 k-points) on 16 vCPUs (Intel Xeon).", "Together these used 37 vCPU-minutes."]}}